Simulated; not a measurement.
{"conductor": "MoSi2 (C11b)", "boundary": "(112)[1-10] symmetric tilt boundary", "disorientation_deg": 60, "guest": "Zn in place of Si", "series": ["The resistance that guests add to the (112)[1-10] symmetric tilt boundary of MoSi2 (C11b)", "The resistance that Zn adds to conductors' grain boundaries"], "method": "Landauer transmission at zero bias between two semi-infinite perfect crystals, from plane-wave PAW DFT in our DFT code, in r²SCAN, PBEsol and LAK (the meta-GGA of Lebeda, Aschebrock and Kümmel), all on one structure. The junction's potential comes from a slab of 107 atoms, with about 25 Å or more of each crystal, k-points that span 38 Å or more, a Gaussian smearing of 0.1 eV and no search for lower electronic states. The program then solved that slab again with Fermi–Dirac occupations at 300 K, on k-points that it chose for an error of 1% in the resistance (784 inequivalent ones in r²SCAN, where the table of runs counts the first run's). Each crystal's potential comes from a bulk run of its own. The plane waves fade out smoothly around 450 eV in r²SCAN, 300 eV in PBEsol and 570 eV in LAK. The conductance per area, G, is averaged over the electrons' energies at 300 K, with the atoms at rest, and is summed over 1,696 inequivalent k-points in r²SCAN, which the program refined. With G₁ and G₂ the perfect crystals' ballistic conductances, the specific resistance is 1/G − (1/G₁ + 1/G₂)/2, a formula that takes the arriving electrons' directions to be randomised. 1 fΩ m² is 10⁻¹⁵ Ω m². Those sizes and methods are of the cell with 4.89 guests per nm². The clean boundary has the same cutoffs, in its own repeat.", "structure_found_by": "The clean boundary is flat, ordered and at 0 K. 1,605 trials on interatomic potentials, ranked by the learned potential PET-MAD, proposed its forms, at the crystal's own composition. r²SCAN relaxed the best in a periodic bicrystal, whose boundaries are about 14 Å apart, and this is the lowest that ended soundly, or the simplest that ties with it. It was then set between two perfect crystals at r²SCAN's lattice, which were held at the offset of that bicrystal's grains, and r²SCAN relaxed the 21 Å between them again, in a slab with about 7 Å or more of each. At 1.22 guests per nm², a learned potential proposed the guest's sites, r²SCAN relaxed 6 of them, and the lowest sound one was taken. Each denser cell starts from that site in a smaller repeat, with no new search, so it needn't be the lowest form at its coverage, and whether it would form wasn't calculated. Every cell was relaxed as a bicrystal with guests at one of its two boundaries, whose grains could part and slide, and then between perfect crystals as the clean one was. The guests are an ordered array, and not a random one. The dilute guest had no moment over 0.1 μB, so no cell has spin.", "tests": "On 15 ordered grain boundaries in 11 conductors, 25 Å of each crystal in the slab changed the resistance by at most 0.5%. Relaxing a region about 10 Å thicker around each of those boundaries changed its resistance by at most 2%. As a second code, SIESTA with TBtrans repeated 200 of our smaller ordered boundaries in PBEsol, on the same structures and by the same formula. Of those, 95 had a guest, and 183 were drawn at random. It gave no result on 2 more. Our DFT code's whole resistance differed from SIESTA's by a median 1.3%, and by at most 20%. In seven null tests, in which the guest was the host's own atom in a shaken supercell, the resistance came within 1.5% of the clean boundary's, and our margin for a real change is twice that. Without the refined run, what the guests add in the main method moved by a median 0.2% of the clean boundary's resistance, and by at most 3%, in 51 cells of 19 cases. A null test at copper's coherent twin was then 3.6% off, so without that run the margin is 7% at a boundary that reflects under a tenth. None of those 51 cells was of this crystal.", "lab_check": "We found no usable measurement of what a known amount of an impurity adds to a boundary's resistance. On elemental metals' clean boundaries this method missed its lab check, as in earlier studies, since real polycrystals resisted up to several times as much.", "the_dilute_site": {"about": "In r²SCAN, PBEsol and RPBE, on r²SCAN's structures, scaled to each method's lattice, at a fixed length and at 0 K. A negative energy favours the boundary over the guest's lowest such site in the bulk. This crystal's defects settle slowly with the cell, but for Si sites at this twin the errors of the bulk's cell and of the boundary's mostly cancel. In 20 tests, twice the area moved such an energy by about 0.04 eV on average (3 to 6% of the mean size), and by 0.2 eV at most. The lab check above isn't of these energies.", "sort": "in place of Si", "distance_from_the_boundary's_plane_A": 1.15}, "by_coverage": [{"guests_per_nm2": 1.22, "guests'_spacing_along_their_rows_and_between_those_A": [9.1, 9.1], "doubts": ["Some of these results are doubtful; see the notes after them."], "results": {"r²SCAN": {"specific_resistance_fOhm_m2": 25.6, "conductance_per_fOhm_m2": 0.03007, "perfect_crystal's_ballistic_conductance_per_fOhm_m2": 0.13, "percent_of_channels_reflected": 76.8, "program's_estimate_of_the_k_sum's_error_in_the_conductance_percent": 1.0}, "PBEsol": {"specific_resistance_fOhm_m2": 21.9, "conductance_per_fOhm_m2": 0.03467, "perfect_crystal's_ballistic_conductance_per_fOhm_m2": 0.144, "percent_of_channels_reflected": 76.0, "program's_estimate_of_the_k_sum's_error_in_the_conductance_percent": 1.0}, "LAK": {"specific_resistance_fOhm_m2": 31.3, "conductance_per_fOhm_m2": 0.02505, "perfect_crystal's_ballistic_conductance_per_fOhm_m2": 0.116, "percent_of_channels_reflected": 78.5, "program's_estimate_of_the_k_sum's_error_in_the_conductance_percent": 1.0}}, "clean_boundary's_specific_resistance_fOhm_m2": {"r²SCAN": 14.8, "PBEsol": 13.7, "LAK": 16.4}, "added_resistance_fOhm_m2": {"r²SCAN": 10.7, "PBEsol": 8.2, "LAK": 14.9}, "added_as_percent_of_the_clean": {"r²SCAN": 72, "PBEsol": 60, "LAK": 91}, "agreement": "All 3 methods with a value have it raise the resistance, by 60% to 91%.", "in_r²SCAN": {"guest's_neighbours_within_1.25_times_its_shortest_bonds_A": {"Si": [2.24, 2.39, 2.56, 2.56], "Mo": [2.55, 2.59, 2.82, 2.83]}, "widening_over_the_clean_boundary_A": 0.0, "grains'_slide_from_the_start_A": 0.02, "largest_change_in_a_distance_under_3.5_A_from_the_start_A": 0.0, "guest's_Bader_charge_e": -0.08}, "notes_on_the_results": {"doubts": ["In r²SCAN and PBEsol and LAK this cell or the clean one lacks the second, refined self-consistent run, so their difference is less sure.", "That matters more in this crystal. ", "In the transmission's longer slab r²SCAN leaves a force of 0.11 eV/Å on a relaxed atom.", "In r²SCAN, PBEsol and LAK: a crystal has few channels. "]}}, {"guests_per_nm2": 2.44, "guests'_spacing_along_their_rows_and_between_those_A": [6.4, 6.4], "doubts": ["Some of these results are doubtful; see the notes after them."], "results": {"r²SCAN": {"specific_resistance_fOhm_m2": 46.8, "conductance_per_fOhm_m2": 0.01835, "perfect_crystal's_ballistic_conductance_per_fOhm_m2": 0.13, "percent_of_channels_reflected": 85.9, "program's_estimate_of_the_k_sum's_error_in_the_conductance_percent": 1.0}, "PBEsol": {"specific_resistance_fOhm_m2": 42.0, "conductance_per_fOhm_m2": 0.02044, "perfect_crystal's_ballistic_conductance_per_fOhm_m2": 0.144, "percent_of_channels_reflected": 85.8, "program's_estimate_of_the_k_sum's_error_in_the_conductance_percent": 1.0}, "LAK": {"specific_resistance_fOhm_m2": 55.2, "conductance_per_fOhm_m2": 0.01568, "perfect_crystal's_ballistic_conductance_per_fOhm_m2": 0.116, "percent_of_channels_reflected": 86.5, "program's_estimate_of_the_k_sum's_error_in_the_conductance_percent": 1.0}}, "clean_boundary's_specific_resistance_fOhm_m2": {"r²SCAN": 14.8, "PBEsol": 13.7, "LAK": 16.4}, "added_resistance_fOhm_m2": {"r²SCAN": 31.9, "PBEsol": 28.3, "LAK": 38.8}, "added_as_percent_of_the_clean": {"r²SCAN": 215, "PBEsol": 206, "LAK": 237}, "agreement": "All 3 methods with a value have it raise the resistance, by 206% to 237%.", "in_r²SCAN": {"guest's_neighbours_within_1.25_times_its_shortest_bonds_A": {"Si": [2.24, 2.39, 2.57, 2.57], "Mo": [2.54, 2.59, 2.83, 2.83]}, "widening_over_the_clean_boundary_A": 0.01, "grains'_slide_from_the_start_A": 0.08, "largest_change_in_a_distance_under_3.5_A_from_the_start_A": 0.12, "guest's_Bader_charge_e": -0.07}, "notes_on_the_results": {"doubts": ["In r²SCAN and PBEsol and LAK this cell or the clean one lacks the second, refined self-consistent run, so their difference is less sure.", "That matters more in this crystal. ", "In the transmission's longer slab r²SCAN leaves a force of 0.11 eV/Å on a relaxed atom.", "In r²SCAN, PBEsol and LAK: a crystal has few channels. "]}}, {"guests_per_nm2": 4.89, "guests'_spacing_along_their_rows_and_between_those_A": [4.5, 4.5], "doubts": ["Some of these results are doubtful; see the notes after them."], "results": {"r²SCAN": {"specific_resistance_fOhm_m2": 22.7, "conductance_per_fOhm_m2": 0.03286, "perfect_crystal's_ballistic_conductance_per_fOhm_m2": 0.13, "percent_of_channels_reflected": 74.7, "program's_estimate_of_the_k_sum's_error_in_the_conductance_percent": 0.8}, "PBEsol": {"specific_resistance_fOhm_m2": 21.8, "conductance_per_fOhm_m2": 0.03477, "perfect_crystal's_ballistic_conductance_per_fOhm_m2": 0.144, "percent_of_channels_reflected": 75.9, "program's_estimate_of_the_k_sum's_error_in_the_conductance_percent": 0.9}, "LAK": {"specific_resistance_fOhm_m2": 24.5, "conductance_per_fOhm_m2": 0.03024, "perfect_crystal's_ballistic_conductance_per_fOhm_m2": 0.116, "percent_of_channels_reflected": 74.0, "program's_estimate_of_the_k_sum's_error_in_the_conductance_percent": 0.8}}, "clean_boundary's_specific_resistance_fOhm_m2": {"r²SCAN": 14.8, "PBEsol": 13.6, "LAK": 16.3}, "added_resistance_fOhm_m2": {"r²SCAN": 8.0, "PBEsol": 8.2, "LAK": 8.1}, "added_as_percent_of_the_clean": {"r²SCAN": 54, "PBEsol": 61, "LAK": 50}, "agreement": "All 3 methods with a value have it raise the resistance, by 50% to 61%.", "in_r²SCAN": {"guest's_neighbours_within_1.25_times_its_shortest_bonds_A": {"Si": [2.25, 2.4, 2.59, 2.59], "Mo": [2.54, 2.56, 2.83, 2.83]}, "widening_over_the_clean_boundary_A": 0.05, "grains'_slide_from_the_start_A": 0.16, "largest_change_in_a_distance_under_3.5_A_from_the_start_A": 0.11, "guest's_Bader_charge_e": -0.03}, "notes_on_the_results": {"doubts": ["In the transmission's longer slab r²SCAN leaves a force of 0.12 eV/Å on a relaxed atom.", "In r²SCAN, PBEsol and LAK: a crystal has few channels. "]}}], "the_boundary": {"about": "In r²SCAN, for the clean boundary in the periodic bicrystal. A bond joins unlike atoms within 3.28 Å. An atom is disturbed if its neighbours lie, as a root mean square, over a tenth of the shortest bond from their places in either grain.", "lattice_constants_A": [3.202, 3.202, 7.818], "energy_J_m2": 1.623, "excess_volume_A3_per_A2": 0.39, "repeat's_area_A2": 20.5, "the_boundary's_plane_is": "a mirror", "disturbed_atoms_per_nm2": 34.2, "net_bonds_missing_per_nm2": 9.8, "shortest_distances_A": {"bicrystal": {"Mo–Mo": 3.16, "Mo–Si": 2.44, "Si–Si": 2.26}, "bulk": {"Mo–Mo": 3.2, "Mo–Si": 2.6, "Si–Si": 2.58}}}, "structure_at_4.89_guests_per_nm2": {"guest's_place_among_the_atoms_between_counted_from_0": 14, "repeat_in_the_plane_A": [[4.528, 0.0, 0.0], [0.0, 4.5174, 0.0]], "lower_crystal": {"fills_the_heights_below_A": 3.789, "vectors_A": [[0.0, 4.5174, 0.0], [-4.528, 0.0, 0.0], [2.264, 1.1347, 1.9591]], "atoms_A": [["Mo", 1.13, 7.338, 4.112], ["Si", 1.13, 5.07, 5.426], ["Si", 1.13, 2.841, 6.716]]}, "atoms_between_A": [["Mo", 1.131, 2.817, 4.103], ["Si", 3.395, 1.696, 4.76], ["Si", 1.131, 0.545, 5.423], ["Mo", 3.395, 3.946, 6.065], ["Si", 1.131, 2.819, 6.722], ["Si", 3.396, 1.674, 7.399], ["Mo", 1.132, 0.549, 8.002], ["Si", 3.396, 3.947, 8.729], ["Si", 1.132, 2.792, 9.343], ["Mo", 3.396, 1.67, 9.982], ["Si", 1.132, 0.523, 10.6], ["Si", 3.396, 3.934, 11.475], ["Mo", 1.132, 2.752, 11.815], ["Si", 3.396, 1.708, 12.751], ["Zn", 1.132, 0.483, 13.001], ["Mo", 3.395, 3.84, 14.237], ["Si", 1.131, 0.274, 15.241], ["Si", 3.395, 1.601, 15.448], ["Mo", 1.131, 2.628, 16.375], ["Si", 3.395, 3.786, 16.881], ["Si", 1.131, 0.389, 17.672], ["Mo", 3.395, 1.521, 18.278], ["Si", 1.131, 2.647, 18.891], ["Si", 3.396, 3.791, 19.554], ["Mo", 1.132, 0.398, 20.247], ["Si", 3.396, 1.52, 20.854], ["Si", 1.132, 2.667, 21.53], ["Mo", 3.396, 3.79, 22.189], ["Si", 1.132, 0.39, 22.828], ["Si", 3.396, 1.541, 23.493], ["Mo", 1.132, 2.662, 24.147]], "upper_crystal": {"fills_the_heights_above_A": 24.463, "vectors_A": [[0.0, -4.5174, 0.0], [4.528, 0.0, 0.0], [-2.264, -1.1347, 1.9591]], "atoms_A": [["Mo", 1.132, 0.418, 20.222], ["Si", 1.132, 2.686, 21.536], ["Si", 1.132, 4.915, 22.827]]}}, "run_times": ["r²SCAN relaxation between two leads, in our DFT code (53 atoms): 12 s on one H200.", "r²SCAN relaxation of a bicrystal and its third vector, in our DFT code, 2 runs (84 to 168 atoms): 46 to 115 s each on 32 vCPUs (AMD EPYC).", "r²SCAN relaxation of a bicrystal and its third vector, in our DFT code, 2 runs (84 to 168 atoms): 9 to 12 s each on one H200.", "r²SCAN relaxation between two leads, in our DFT code, 3 runs (53 to 212 atoms): 74 to 480 s each on 32 vCPUs (AMD EPYC, AMD EPYC 9755, Intel Xeon).", "r²SCAN transmission in our DFT code, 3 runs (107 to 428 atoms): 317 to 1,027 s each on one H100.", "PBEsol transmission in our DFT code, 4 runs (107 to 428 atoms): 87 to 589 s each on one H100.", "LAK transmission in our DFT code, 3 runs (107 to 428 atoms): 414 to 3,212 s each on one H100.", "r²SCAN transmission in our DFT code (107 atoms): 742 s on 32 vCPUs (Intel Xeon).", "PBEsol transmission in our DFT code (107 atoms): 229 s on 32 vCPUs (AMD EPYC).", "LAK transmission in our DFT code (107 atoms): 1,507 s on 32 vCPUs (Intel Xeon).", "r²SCAN relaxation of a bicrystal and its third vector, in our DFT code, 2 runs (42 atoms): 14 to 34 s each on 16 vCPUs (AMD EPYC).", "r²SCAN transmission in our DFT code (107 atoms): 157 s on one H200.", "LAK transmission in our DFT code (107 atoms): 167 s on one H200."]}